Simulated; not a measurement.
{"formula": "CrSe2", "space_group": "R3m", "property": "lattice thermal conductivity", "of": {"temperature_K": 600}, "method": {"name": "the phonons' Boltzmann equation with three-phonon, four-phonon and isotope scattering but none by spins, and wave-like tunnelling between branches, on forces from r²SCAN+rVV10", "program": "The DFT code, phono3py 4.13 and FourPhonon 1.3, with our own scripts for the force constants", "known_error": "In our test of r²SCAN+rVV10 near 300 K on 14 crystals of layers or chains, and none of molecules, it was typically a factor of 1.4 from the measured value, and mostly too high. None of those was a metal or a magnet, or held hydrogen."}, "notes": ["The conductivity is a mean over directions, for the perfect lattice as it is at 0 K, whether or not that survives to this temperature.", "The force constants were fitted to the forces in 62 randomly displaced supercells, with Born charges found by perturbation theory with PBEsol+U, on the crystal as relaxed in that, with a U of 2.8 eV on Cr.", "Across weak bonds the value is the least sure: in three layered crystals, other random supercells moved it by 11 to 24%, and the ratio of the best direction to the worst by up to 37%.", "The strongest bonds set the cubic forces' share, which says little of a loosely held atom.", "The carriers' medians are weighted by the heat that each mode carries, and that of the free path needn't be the product of the other two. These medians follow whichever modes still carry the heat, so more scattering can raise them.", "The carriers' speed along a direction is only its part that way, and the figures that name no direction are of the mean.", "Branches are counted from the lowest at each wavevector.", "The phonons' mesh has 4,761 wavevectors, and a listed mode's share of the heat is that of all its equivalent wavevectors together. The modes nearest Γ also stand for the longer waves that the mesh misses, so their shares, and those of the lowest frequencies, depend on the mesh.", "The grains' walls are taken to scatter every phonon. The values by axis within one grain include tunnelling.", "An element's sites are numbered in the order in which the structure lists them.", "The heat capacity and the diffusivity too are the vibrations' alone.", "Wavevectors q are in the reciprocal axes of the conventional cell.", "The remaining notes are on the crystal's structure and ground state.", "Without a U, the gap in r²SCAN+rVV10 of a compound with moments on an open d shell can be several times too narrow.", "r²SCAN+rVV10 can choose the wrong magnetic order, or give one to a crystal that really has none."], "caution": "The crystal's structure or ground state is in some doubt; see the notes after the results.", "values": {"conductivity_W_per_m_K": 13, "conductivity_by_axis_W_per_m_K": {"a": 19, "b": 19, "c": 1.2}, "isotopically_pure_conductivity_W_per_m_K": 13, "conductivity_in_100_nm_grains_W_per_m_K": 8.0, "conductivity_by_axis_within_one_100_nm_grain_W_per_m_K": {"a": 12, "b": 12, "c": 0.65}, "frequency_below_which_heat_is_carried_in_100_nm_grains_cm-1": {"50%": 79, "90%": 123}, "percent_of_heat_by_the_lowest_three_branches_in_100_nm_grains": 96, "lattice_thermal_diffusivity_mm2_per_s": 6.4, "isochoric_heat_capacity_MJ_per_m3_K": 2.01, "heat_carriers": {"median_free_path_nm": 43, "median_speed_km_per_s": 2.6, "median_lifetime_ps": 13, "percent_of_heat_capacity_that_carries_half_the_heat": 3.7}, "heat_carriers_along_the_best_direction": {"median_speed_km_per_s": 2.3, "median_lifetime_ps": 13, "percent_of_heat_capacity_that_carries_half_the_heat": 2.3}, "heat_carriers_along_the_worst_direction": {"median_speed_km_per_s": 1.3, "median_lifetime_ps": 40, "percent_of_heat_capacity_that_carries_half_the_heat": 0.16}, "frequency_below_which_heat_is_carried_cm-1": {"50%": 68, "90%": 115}, "percent_of_heat_by_frequency_cm-1": {"0 to 20": 5, "20 to 40": 20, "40 to 60": 17, "60 to 80": 20, "80 to 100": 21, "100 to 120": 10, "120 to 140": 5, "over 140": 3}, "percent_of_heat_by_branch": {"1": 30, "2": 28, "3": 38, "4": 0, "5": 1, "6": 1, "7 to 9": 1}, "modes_that_carry_the_most_heat": [{"branch": 3, "at": "q = (1/23, 0, 0)", "equivalent_wavevectors": 6, "frequency_cm-1": 23, "speed_km_per_s": 4.6, "lifetime_ps": 190, "percent_of_heat": 5.2}, {"branch": 3, "at": "q = (0, 1/23, 1/3)", "equivalent_wavevectors": 6, "frequency_cm-1": 24, "speed_km_per_s": 4.1, "lifetime_ps": 130, "percent_of_heat": 2.8}, {"branch": 3, "at": "q = (1/23, 0, 1/3)", "equivalent_wavevectors": 6, "frequency_cm-1": 26, "speed_km_per_s": 4.2, "lifetime_ps": 80, "percent_of_heat": 1.8}, {"branch": 2, "at": "q = (1/23, 0, 0)", "equivalent_wavevectors": 6, "frequency_cm-1": 15, "speed_km_per_s": 2.9, "lifetime_ps": 150, "percent_of_heat": 1.6}, {"branch": 3, "at": "q = (1/23, 1/23, 1/3)", "equivalent_wavevectors": 12, "frequency_cm-1": 41, "speed_km_per_s": 4.3, "lifetime_ps": 32, "percent_of_heat": 1.2}, {"branch": 3, "at": "q = (1/23, 1/23, 0)", "equivalent_wavevectors": 6, "frequency_cm-1": 40, "speed_km_per_s": 4.5, "lifetime_ps": 39, "percent_of_heat": 0.8}, {"branch": 2, "at": "q = (1/23, 1/23, 1/3)", "equivalent_wavevectors": 12, "frequency_cm-1": 26, "speed_km_per_s": 2.8, "lifetime_ps": 52, "percent_of_heat": 0.8}, {"branch": 2, "at": "q = (1/23, 0, 1/3)", "equivalent_wavevectors": 6, "frequency_cm-1": 15, "speed_km_per_s": 2.5, "lifetime_ps": 84, "percent_of_heat": 0.7}], "heat_capacity_weighted_anharmonic_linewidth_percent_of_frequency": 1.8, "cubic_forces_at_classical_thermal_displacements_percent_of_harmonic": 23, "four_phonon_percent_of_heat_carrying_phonons_scattering": 7, "tunnelling_percent_of_conductivity": 0}, "structure": {"cell": {"a": 3.302, "c": 19.253}, "sites": [["Cr", "3a", 0, 0, 0], ["Se", "3a", 0, 0, 0.252], ["Se", "3a", 0, 0, 0.4148]], "relaxed_in": "r²SCAN+rVV10", "starting_structure": "a guess, made by putting other elements into another crystal's structure, and relaxing or resizing it with learned potentials"}, "ground_state": {"method": "r²SCAN+rVV10", "program": "dft", "energy_above_hull_meV_per_atom": 151, "magnetic_order": "antiferromagnetic", "kind_of_order_is_decided_in_this_method": false}, "notes_on_the_results": {"notes": ["The forces are those of the antiferromagnetic state that was calculated, at 0 K. Its spins then have less symmetry than the crystal, so the fit averages the force constants over their domains, and misses the harmonic forces by 6.9%. Heat that the spins carry is left out, and so is their scattering of phonons. That scattering would lower the lattice's part, above all where the spins are disordered. In our test at 300 K, MnF₂, MnO and MnTe, and NiO and Fe₂O₃ with a U, came out at 0.7 to 1.4 times their measured conductivities, but Cr₂O₃ at 3.4 times.", "The conductivity would be 10% higher without four-phonon scattering, and 15% lower in the relaxation-time approximation.", "Our own correction for the longest sound waves, which phono3py's mesh samples poorly, gives 6% of the conductivity.", "By the fitted force constants, the lowest optical mode at Γ is 136 cm⁻¹, moving the atoms mostly perpendicular to c, with 100% of its kinetic energy on Se (50% on Se2 and 50% on Se1); and the lowest mode of the waves that double the cell, at q = (0, 0, 3/2), is 23 cm⁻¹, moving the atoms mostly perpendicular to c, with 75% of its kinetic energy on Se (38% on Se2 and 37% on Se1) and 25% on Cr. Under 40 cm⁻¹ the fit can be off by tens of cm⁻¹, and can hide a weak instability. A mode can be low because its atoms are heavy, so these shares needn't show which atom is held most loosely.", "A separate calculation of its harmonic spectrum, by frozen waves, found no imaginary mode at its own wavevectors.", "The remaining notes are on the crystal's structure and ground state.", "Another structure of this formula, one from the Materials Project in space group P-3m1, lies 107 meV per atom below the crystal.", "The magnetic order is undecided, since the states that were compared may fill their orbitals differently.", "In its magnetic order, a distortion strains the crystal by up to 0.8% and shifts atoms by up to 0.01 Å, which is averaged out in the structure that is given."]}, "run_times": {"this_property": ["Drawing of randomly displaced supercells: 1 s on 4 vCPUs (Intel Xeon).", "r²SCAN+rVV10 single point, 66 runs (spin-polarised): from 39 s (36 atoms, 18 k-points) to 5.0 min (60 atoms, 24 k-points) on 16 vCPUs (Intel Xeon), summing to 2.4 h.", "PBEsol+U single point, 9 runs (12 atoms, spin-polarised): from 14 s (24 k-points, light settings) to 41 s (48 k-points) on 4 vCPUs (Intel Xeon), summing to 3.9 min.", "PBEsol+U single point (12 atoms, 192 k-points, spin-polarised): 36 s on 16 vCPUs (Intel Xeon).", "PBEsol+U search for the lowest filling of the orbitals, 2 runs (12 atoms, 12 k-points, spin-polarised, light settings): 19 to 25 s each on 4 vCPUs (Intel Xeon).", "PBEsol+U relaxation, 2 runs (12 atoms, 168 k-points, spin-polarised): 44 s (2 steps) and 1.9 min (8 steps) on 16 vCPUs (Intel Xeon).", "PBEsol+U single point with band energies, 4 runs (12 atoms, 168 k-points, spin-polarised): from 34 s (bands at 75 k-points) to 76 s (bands at 246 k-points) on 16 vCPUs (Intel Xeon), summing to 3.6 min.", "PBEsol+U DFPT permittivity and Born charges with their ground state (12 atoms, 168 k-points, 550-point k-mesh for the density and further k-points of its own for the field's response, spin-polarised): 11 min on 32 vCPUs (Intel Xeon).", "phono3py and FourPhonon, phonon Boltzmann transport with three-phonon scattering and randomly sampled four-phonon processes, after a fit of force constants to given forces (3 atoms, 4,761 three-phonon q-points): 2.6 min on 16 vCPUs (AMD EPYC).", "Together these used 47 vCPU-hours."]}}